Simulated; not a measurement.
{"formula": "Mn6VO12", "space_group": "R-3", "property": "electric field gradients and quadrupole couplings", "method": {"name": "r²SCAN+U (U = 1.7 eV on Mn and 1 eV on V)", "program": "dft", "known_error": "In our tests on 74 crystals, none a known magnet or with a U, 83 quadrupole couplings lay typically 10% from the measured ones, but small ones can be far off, and in four salts with nearly degenerate d orbitals Fe's Mössbauer splittings were mostly 1.6 to 3 times too large."}, "notes": ["The gradients are for atoms at rest. Vzz is the tensor's principal value of largest size. A coupling is the size of eQVzz/h, for the isotope's tabulated quadrupole moment Q (Stone, IAEA, INDC(NDS)-0833, 2021). A site's number counts its element's sites in the structure's order.", "The gradients are those of the magnetic state, whose order, uneven filling of the orbitals or slight distortion can give a site a gradient or an asymmetry that the structure's symmetry forbids. Where it makes a site's atoms differ, the largest is given. An NQR line leaves out the hyperfine field of that order, which would split it.", "The remaining notes are on the crystal's structure and ground state.", "r²SCAN+U can choose the wrong magnetic order, or give one to a crystal that really has none."], "caution": "Some of these results are doubtful; see the notes after them.", "structure": {"cell": {"a": 8.865, "c": 8.287}, "sites": [["Mn", "18f", 0.0358, 0.2554, 0.6503], ["V", "3a", 0, 0, 0], ["O", "18f", 0.0094, 0.1806, 0.8762], ["O", "18f", 0.0118, 0.2139, 0.3897]], "relaxed_in": "r²SCAN+U (U = 1.7 eV on Mn and 1 eV on V)", "starting_structure": "a calculated one from the Alexandria database"}, "values": {"sites": {"Mn": {"Vzz_1e21_V_per_m2": 1.41, "asymmetry": 0.61, "isotope": "55Mn", "quadrupole_coupling_size_MHz": 11.2, "highest_NQR_line_MHz": 3.16}, "V": {"Vzz_1e21_V_per_m2": 0.62, "asymmetry": 0.0, "Vzz_axis": "along c", "isotope": "51V", "quadrupole_coupling_size_MHz": 0.783, "highest_NQR_line_MHz": 0.168}, "O1": {"Vzz_1e21_V_per_m2": -4.66, "asymmetry": 0.71, "isotope": "17O", "quadrupole_coupling_size_MHz": 2.89, "highest_NQR_line_MHz": 0.801}, "O2": {"Vzz_1e21_V_per_m2": 3.33, "asymmetry": 0.73, "isotope": "17O", "quadrupole_coupling_size_MHz": 2.06, "highest_NQR_line_MHz": 0.571}}}, "ground_state": {"method": "r²SCAN+U", "program": "dft", "energy_above_hull_meV_per_atom": 92, "magnetic_order": "ferromagnetic", "kind_of_order_is_decided_in_this_method": false}, "notes_on_the_results": {"notes": ["By Löwdin's projections, V's d orbitals hold 3.11 electrons, and dxy + dx²−y² − (dxz + dyz)/2 − dz² is +0.01, with z along the axis of Vzz. These counts move charge from anions to cations, so they compare only between sites with like neighbours, and to about 0.03 electron. A positive imbalance makes Vzz more positive, but uneven p orbitals, which aren't counted, often outweigh it.", "At Mn, O1 and O2, a coarser mesh of k-points may change the gradient by up to a quarter, or by 0.04 × 10²¹ V/m² where it is small.", "The remaining notes are on the crystal's structure and ground state.", "The search of magnetic orders also led to another form, with space group P-1 and 9.98 Å³ per atom, which is 7 meV per atom lower, and which the energy above the hull doesn't count.", "The V ions lie on a symmetry axis and, by a rough count from the net moment, may have their d level partly filled, and no run started from a Jahn–Teller distortion that alternates from ion to ion. So r²SCAN+U could have missed a gap that needs such a distortion, or an order of the orbitals or charges.", "The electrons with a U may settle in several states, and this is the lowest that a search found in this cell.", "The crystal comes out as a metal with its U, which suits insulators: a U favours moments, and an order of charges or orbitals that would open a gap can be missed."]}, "run_times": {"this_property": ["r²SCAN+U single point with electric field gradients, 2 runs (19 atoms, spin-polarised): 46 s (540 k-points) and 79 s (1,088 k-points) on 16 vCPUs (AMD EPYC).", "r²SCAN+U single point (19 atoms, 540 k-points, spin-polarised): 57 s on 16 vCPUs (AMD EPYC).", "Together these used 49 vCPU-minutes."]}}